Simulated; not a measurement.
{"formula": "Nb2B3", "space_group": "Cmcm", "property": "surface energy and work function", "of": {"face": "(1 3 1)", "termination": "B, with B at 0.16 Å and Nb at 0.24 Å beneath it as cut"}, "method": {"name": "r²SCAN on a slab", "program": "dft", "known_error": "In our r²SCAN tests, work functions were 0.2 eV too low on average and up to 0.7 (37 faces of 16 crystals), and five elements' mean surface energies within 21% of measurement; compounds' are untested."}, "notes": ["The surface stress is rough: in our test on one face of a metal, it went from 0.8 to 1.9 N/m with the mesh and the thickness.", "The slab is bare and stoichiometric. A learned potential (PET-OMat) chose its cut and starting positions, from which r²SCAN relaxed it. A reconstruction may have been missed, and no other thickness was tried."], "structure": {"cell": {"a": 3.308, "b": 19.487, "c": 3.128}, "sites": [["Nb", "4c", 0, 0.0689, 0.25], ["Nb", "4c", 0, 0.7975, 0.25], ["B", "4c", 0, 0.3844, 0.25], ["B", "4c", 0, 0.477, 0.25], ["B", "4c", 0, 0.6652, 0.25]], "relaxed_in": "r²SCAN", "starting_structure": "a calculated one from the Materials Project", "slab": {"atoms": 50, "thickness_A": 10.7, "surface_cell": {"a": 4.55, "b": 10.37, "gamma": 84.8}}}, "values": {"surface_energy_J_per_m2": 2.56, "work_function_eV": 4.29, "tensile_surface_stress_averaged_over_directions_N_per_m": 4.1, "outer_atoms_move_out_from_slab_middle_A": {"B": -0.09}}, "ground_state": {"method": "r²SCAN", "program": "dft", "energy_above_hull_meV_per_atom": 0, "magnetic_order": "none"}, "notes_on_the_results": {"notes": ["The cut breaks 38.3 Nb–B (2.37 to 2.50 Å), 27.7 Nb–Nb (2.93 to 3.31 Å) and 6.4 B–B (1.80 to 1.84 Å) bonds per nm², for the two new faces together."]}, "run_times": {"this_property": ["The learned potential PET-OMat, first guess at the structure, which DFT may not use (10 atoms): 8 s on 4 vCPUs (AMD EPYC).", "The learned potential PET-OMat, screening and relaxations of candidate slabs, 3 runs (at most 112 atoms): from 29 s (1 face) to 3.8 min (14 faces) on 16 vCPUs, summing to 5.6 min.", "r²SCAN relaxation in a fixed cell, 3 runs (cell with vacuum): from 35 s (20 atoms, 132 k-points, 4 steps) to 3.8 min (50 atoms, 32 k-points, 7 steps) on 16 vCPUs (AMD EPYC), summing to 6.0 min.", "r²SCAN single point, 6 runs: from 8 s (10 atoms, 2,142 k-points) to 54 s (40 atoms, 108 k-points, cell with vacuum) on 16 vCPUs, summing to 2.7 min.", "Together these used 3.8 vCPU-hours.", "These runs were for 3 cuts of its faces together."]}}